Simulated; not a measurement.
{"formula": "C12H10HgSe2", "space_group": "P2_1/c", "property": "relaxed structure and formation energy", "method": {"name": "r²SCAN+rVV10", "program": "dft", "known_error": "On molecular and organic crystals with hydrogen in our tests, none with a Hubbard U, it put 14 formation energies 0.1 eV per atom below their measured enthalpies, and made volumes 5% too small, on average. Its competing phases and elements may have used any of our builds. Put on one zero, their energies agreed within 0.13 meV per atom in nine of ten, but about one magnetic run in fifty ended in another state."}, "notes": ["The values with spin–orbit coupling rest on a further run, with no atom moved. All the others leave it out.", "The hull is built from a list of measured and predicted phases of these elements, in the same method. Most of those were relaxed by a learned potential and then loosely by DFT, which in a few left the potential's cell as it was.", "The formation energy leaves out zero-point energy, which matters with so much hydrogen.", "The cohesive energy is relative to free atoms, and not to free molecules.", "An organic compound can lie far above the hull and still keep, since its bonds change only over high barriers.", "The groups are judged by their atoms' distances, and leave out bonds to metals.", "A label such as C1 counts that element's sites, in the structure's order.", "Our list of phases has no other structure of this formula, so none was compared.", "In a crystal of molecules, the gap in r²SCAN+rVV10 was typically 35 to 45% narrower than by G₀W₀ in our tests."], "values": {"formation_energy_eV_per_atom": 0.028, "energy_above_hull_meV_per_atom": 177, "cohesive_energy_eV_per_atom": 4.85, "band_gap_eV": 2.31, "gap_is_direct": false, "least_direct_gap_eV": 2.5, "density_g_per_cm3": 2.98, "volume_Å3_per_atom": 11.43, "magnetic_order": "none", "formation_energy_with_spin_orbit_eV_per_atom": 0.028, "band_gap_with_spin_orbit_eV": 2.31, "least_direct_gap_with_spin_orbit_eV": 2.51, "covalent_groups_of_non_metals_per_formula_unit": {"C6H5Se": 2}, "dimensions_of_bonding": 0, "is_polar": false, "nearest_neighbours_Å": {"C–H": 1.08, "C–C": 1.39, "C–Se": 1.92, "Hg–Se": 2.52}, "neighbours": {"Hg": "4 Se (2 at 2.52 and 2 at 3.33 Å, the nearest two 180° apart) [HgSe₄, flat, with angles of 83, 97 and 180°; 2 more Se at 3.51 Å]", "C1": "2 C at 1.39 Å (120° apart) and 1 Se at 1.92 Å", "C2, C3, C4, C5 and C6": "1 H at 1.08 Å and 2 C at 1.39 Å (C–C–C 120 to 121°)", "H1, H2, H3, H4 and H5": "1 C at 1.08 Å", "Se": "1 C at 1.92 Å and 2 Hg at 2.52 and 3.33 Å"}, "shortest_distances_of_other_pairs_Å": {"Hg–C": 3.49}, "lowest_mixture_of_other_formulas": [{"formula": "CH4", "space_group": "I-43m", "share_of_atoms": 0.5, "formation_energy_eV_per_atom": -0.258, "structure_is_from": "the Materials Project"}, {"formula": "C", "share_of_atoms": 0.38}, {"formula": "HgSe", "space_group": "P3_221", "share_of_atoms": 0.08, "formation_energy_eV_per_atom": -0.254, "structure_is_from": "the Materials Project"}, {"formula": "Se", "share_of_atoms": 0.04}], "energy_above_that_mixture_meV_per_atom": 177}, "structure": {"cell": {"a": 14.666, "b": 5.512, "c": 7.261, "beta": 103.18}, "sites": [["Hg", "2a", 0, 0, 0], ["C", "4e", 0.2215, 0.0106, 0.3061], ["C", "4e", 0.2544, 0.6906, 0.7249], ["C", "4e", 0.2823, 0.1997, 0.3786], ["C", "4e", 0.3476, 0.7012, 0.7135], ["C", "4e", 0.376, 0.1851, 0.3699], ["C", "4e", 0.4088, 0.5143, 0.7873], ["H", "4e", 0.2074, 0.6611, 0.1716], ["H", "4e", 0.2572, 0.1442, 0.9431], ["H", "4e", 0.3717, 0.6429, 0.1469], ["H", "4e", 0.4231, 0.1687, 0.9292], ["H", "4e", 0.4819, 0.5247, 0.7812], ["Se", "4e", 0.0945, 0.0199, 0.3356]], "relaxed_in": "r²SCAN+rVV10", "before_relaxation": {"source": "a measured one from the Crystallography Open Database", "space_group": "P2_1/c", "cell": {"a": 14.731, "b": 5.597, "c": 7.317, "beta": 103.4}, "sites": [["Hg", "2a", 0, 0, 0], ["C", "4e", 0.2191, 0.0105, 0.2997], ["C", "4e", 0.2523, 0.6873, 0.7191], ["C", "4e", 0.2799, 0.1964, 0.3726], ["C", "4e", 0.3454, 0.6984, 0.7095], ["C", "4e", 0.3734, 0.1822, 0.3651], ["C", "4e", 0.4063, 0.5143, 0.7834], ["H", "4e", 0.2121, 0.6879, 0.1716], ["H", "4e", 0.2581, 0.1709, 0.9258], ["H", "4e", 0.367, 0.6709, 0.1535], ["H", "4e", 0.4141, 0.1949, 0.9151], ["H", "4e", 0.4687, 0.5225, 0.7783], ["Se", "4e", 0.0928, 0.02, 0.329]]}}, "measured": ["Measured at 100 K: a = 14.731 Å, b = 5.597 Å, c = 7.317 Å and β = 103.40° (Inorganic Chemistry, 2010; COD 4316212). The relaxed volume is 2.6% smaller. In the measured cell, the relaxed fractional coordinates put every atom but H within 0.06 Å of its measured place, and every H within 0.21 Å. A measured place of H is often rough, above all where it was found with X-rays, which hardly see H and put it too near the atom that it is bonded to."], "notes_on_the_results": {"notes": ["DFT reaches this structure both by itself and after a learned potential has taken the relaxation's first steps. No distortion of lower symmetry was looked for, except any that an order of spins or orbitals brings, so the crystal may be unstable against one.", "Through its 4 Se, Hg shares corners with 4 Hg (Hg–Se–Hg 101°). That count leaves out C.", "The strongest bonds, judged by their lengths, form separate HgC₁₂H₁₀Se₂ groups, and the shortest contact between those is H–H at 2.29 Å. Between atoms other than H it is Hg–Se at 3.33 Å.", "The formation energy is relative to solid Hg, graphite, H₂ molecules and trigonal Se.", "The HgSe in the mixture lies 24 meV per atom below its usual form, which is in space group F-43m (COD 9000047).", "No moments survive from a start with parallel spins.", "The band gap is indirect, from the zone-boundary point k = (0, 0.5, 0.5) to the zone-boundary point k = (0.5, 0, 0). The least direct gap lies at the zone-boundary point k = (0.5, 0, 0). Here k is in the reciprocal axes of the conventional cell."]}, "run_times": {"relaxation_and_ground_state": ["The learned potential PET-MAD, first guess at the structure, which DFT may not use (50 atoms): 36 s on 4 vCPUs (AMD EPYC).", "r²SCAN+rVV10 single point, 3 runs (50 atoms): from 8 s to 17 s (both of those: 18 k-points, spin-polarised) on 16 vCPUs, summing to 35 s.", "r²SCAN+rVV10 relaxation, 5 runs (50 atoms): from 6 s (18 k-points, 2 steps) to 20 s (64 k-points, 2 steps) on 16 vCPUs, summing to 68 s.", "r²SCAN+rVV10 single point with band energies, 2 runs (50 atoms, 18 k-points): 12 s (bands at 36 k-points) and 30 s (bands at 57 k-points) on 16 vCPUs.", "r²SCAN+rVV10+SOC single point with band energies (50 atoms, 12 k-points, bands at 13 k-points): 36 s on 16 vCPUs (Intel Xeon).", "Together these used 51 vCPU-minutes."]}}